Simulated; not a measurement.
{"formula": "SrSO3", "space_group": "P2_1/m", "property": "electric field gradients and quadrupole couplings", "method": {"name": "r²SCAN", "program": "dft", "known_error": "In our tests on 74 crystals, 83 quadrupole couplings of various elements lay typically 10% from the measured ones, and within 25% four times in five, though small ones can be far off."}, "notes": ["The gradients are for atoms at rest. Vzz is the tensor's principal value of largest size. A coupling is the size of eQVzz/h, for the isotope's tabulated quadrupole moment Q (Stone, IAEA, INDC(NDS)-0833, 2021). A site's number counts its element's sites in the structure's order.", "The remaining notes are on the crystal's structure and ground state.", "The gap in r²SCAN is typically 20 to 30% too narrow, by our tests."], "structure": {"cell": {"a": 4.435, "b": 5.273, "c": 6.285, "beta": 105.89}, "sites": [["Sr", "2e", 0.1583, 0.25, 0.2776], ["S", "2e", 0.4237, 0.25, 0.8285], ["O", "2e", 0.7826, 0.25, 0.8745], ["O", "4f", 0.3164, 0.0212, 0.6758]], "relaxed_in": "r²SCAN", "starting_structure": "a calculated one from the Open Quantum Materials Database"}, "values": {"sites": {"Sr": {"Vzz_1e21_V_per_m2": -3.34, "asymmetry": 0.14, "isotope": "87Sr", "quadrupole_coupling_size_MHz": 24.7, "highest_NQR_line_MHz": 4.1}, "S": {"Vzz_1e21_V_per_m2": -20.4, "asymmetry": 0.01, "isotope": "33S", "quadrupole_coupling_size_MHz": 34.2, "highest_NQR_line_MHz": 17.1}, "O1": {"Vzz_1e21_V_per_m2": 12.0, "asymmetry": 0.21, "Vzz_axis": "towards a neighbouring S", "isotope": "17O", "quadrupole_coupling_size_MHz": 7.43, "highest_NQR_line_MHz": 2.21}, "O2": {"Vzz_1e21_V_per_m2": 12.1, "asymmetry": 0.07, "Vzz_axis": "towards a neighbouring S", "isotope": "17O", "quadrupole_coupling_size_MHz": 7.49, "highest_NQR_line_MHz": 2.24}}}, "ground_state": {"method": "r²SCAN", "program": "dft", "energy_above_hull_meV_per_atom": 71, "magnetic_order": "none"}, "notes_on_the_results": {"notes": ["By Löwdin's projections, O1's p orbital along the axis of Vzz holds 1.43 electrons, and the two across it 1.77 each on average; O2's p orbital along the axis of Vzz holds 1.43 electrons, and the two across it 1.77 each on average. These counts move charge from anions to cations, so they compare only between sites with like neighbours, and to about 0.03 electron. In our tests such counts followed large changes of a gradient, but not always those of about 10%."]}, "run_times": {"this_property": ["r²SCAN single point with electric field gradients (10 atoms, 270 k-points): 12 s on 4 vCPUs (AMD EPYC).", "r²SCAN single point (10 atoms, 270 k-points): 15 s on 4 vCPUs (AMD EPYC).", "Together these used 1.8 vCPU-minutes."]}}